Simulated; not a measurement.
{"formula": "Zr2Rh4Ir2B", "space_group": "I4/mmm", "property": "orbital make-up of the electronic states", "method": {"name": "r²SCAN, with Löwdin's projections of the states", "program": "our DFT code", "known_error": "In our tests on 61 crystals, our DFT code and VASP agreed within 0.05 eV on a centre and 1 point on a share nine times in ten, but another choice of orbitals often changes a share by 10 to 60% of itself, and typically moves a centre by 0.1 eV, or by 0.3 for an early metal's d and 0.7 for a metal's p."}, "notes": ["Our DFT code projects the states on free atoms' orbitals, made orthogonal by Löwdin's method, and our own script averages over energy, so counts and shares are approximate.", "A shell's centre is the mean energy of the middle 80% of its filled states, over all its element's atoms, and its marks are the means around their 10% and 90% points. Its count includes its share of the bonds, so a formally empty shell has one too.", "Energies are from the Fermi level, and states are counted down to −12 eV, or −17 for Zr 4d and B 2p. A shell may have gaps between its marks, so its centre is a mean and needn't be a level. Weight in a distant band can pull a mark far out, and the centre too.", "Densities of states are of both spins, and are converged to about 5%, except beside narrow peaks and in dips. Those at the Fermi level are averaged over about 0.1 eV, so beside a steep edge they take in its tail.", "The rest of the states lies in shells that aren't named, such as most elements' outer s, or in no orbital, as between the atoms. Most metals' empty p shells aren't projected on, so their neighbours' counts and shares take in part of that weight.", "These states are calculated without spin–orbit coupling, which would split Ir 5d."], "values": {"filled_shells": {"Zr 4d": {"electrons_per_atom": 2.8, "centre_eV": -3.16, "lower_mark_eV": -5.5, "upper_mark_eV": -1.0}, "Rh 4d": {"electrons_per_atom": 8.2, "centre_eV": -3.05, "lower_mark_eV": -5.4, "upper_mark_eV": -1.1}, "Ir 5d": {"electrons_per_atom": 7.9, "centre_eV": -3.27, "lower_mark_eV": -5.6, "upper_mark_eV": -1.1}, "B 2p": {"electrons_per_atom": 2.5, "centre_eV": -5.27, "lower_mark_eV": -7.0, "upper_mark_eV": -1.7}}, "states_at_the_fermi_level_per_eV_per_atom": 0.55, "mean_states_per_eV_per_atom_in_ranges_from_the_fermi_level": {"−1.5 to 0 eV": 0.73, "−0.3 to 0 eV": 0.45, "0 to 0.3 eV": 0.63, "0 to 1.5 eV": 0.28}, "shares_at_the_fermi_level_percent": {"Rh 4d": 61, "Ir 5d": 26, "Zr 4d": 5, "B 2p": 2, "the rest": 6}, "states_at_the_fermi_level_per_eV_per_atom_of_its_element": {"Zr 4d": 0.12, "Rh 4d": 0.76, "Ir 5d": 0.66, "B 2p": 0.082}}, "structure": {"cell": {"a": 5.682, "c": 8.032}, "sites": [["Zr", "4d", 0, 0.5, 0.25], ["Rh", "8h", 0.2578, 0.2578, 0], ["Ir", "4e", 0, 0, 0.2568], ["B", "2a", 0, 0, 0]], "relaxed_in": "r²SCAN", "starting_structure": "a calculated one from the Alexandria database"}, "ground_state": {"method": "r²SCAN", "program": "our DFT code", "energy_above_hull_meV_per_atom": 0, "magnetic_order": "none"}, "notes_on_the_results": {"notes": ["Within 1.5 eV of the Fermi level the density of states, per eV and atom and averaged over about 0.1 eV, is highest (1.52) at the lower end of that range. Within 1.5 eV of the Fermi level it is lowest (0.014) at +1.05 eV."]}, "run_times": {"this_property": ["Our DFT code, r²SCAN single point with density of states (9 atoms, 9×9×9 k-mesh, 16×16×16 k-mesh for the density of states): 22 s on 16 vCPUs (AMD EPYC)."]}}